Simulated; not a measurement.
{"series": "Hf(CH3NCH2)(N(CH3)2)* → Hf(N(CH3)2)* + CH3NCH2*, on the clean faces of conductors", "what_changes": "the face", "about": "These values are gathered from the members' own records, and the series may have further members that aren't given here. A pair of members is compared in the methods that have both. The methods disagree on it if two put it in opposite orders, each by more than any stated margin, and it's otherwise too close to tell if one is within that margin. Signs are counted likewise. A percentage is null where the mean size is within the margin. Agreement between methods doesn't show that they're right.", "quantities": [{"quantity": "the reaction's energy, in eV", "methods_and_checks": ["Plane-wave PAW DFT. rev-vdW-DF2 made the structures and vibrations, from starts that learned potentials proposed, and r²SCAN+rVV10, optB88-vdW and RPBE are single points on those structures. optB88-vdW is close kin to rev-vdW-DF2, so their agreement shows little, and RPBE has no dispersion, so it binds large fragments too weakly. A star marks what is adsorbed. Each fragment is alone in its cell on a clean face, where a film that grows is crowded and rough. Energies are electronic, with no zero-point energy unless they say so. Against 9 binding energies of H, O and small molecules on Ru, Rh and Ir, derived from measurements, the mean absolute error was 0.33 eV (29% of the mean size) in rev-vdW-DF2, 0.49 (43%) in r²SCAN+rVV10, 0.33 (29%) in optB88-vdW and 0.29 (25%) in RPBE. In rev-vdW-DF2, all of them were too strong. RPBE's error is mostly that of NH₃ and two alkanes, which it binds too weakly or not at all. In rev-vdW-DF2, 7 differences between them of over 0.2 eV (0.61 on average) were 25% off, and 100% had the right sign. So rev-vdW-DF2 missed our pass mark (0.2 eV and 25%, with differences under 50% off and 85% right in sign). Trends between faces are barely tested. No measured case had a halogen, a precursor or a large ligand, or was on Mo or a compound. In all 26 whole reactions that were checked against tabulated enthalpies (of metal halides, carbonyls and RuO₄), all four methods put the way from the gaseous precursor to the film too far uphill, by a mean 1.6 to 1.9 eV a molecule (47% to 57% of the mean size). Their spread doesn't show this error, and how it's shared among the steps is unknown."], "members": [{"member": "HfN(100)", "rev-vdW-DF2": 1.39, "r²SCAN+rVV10": 1.28, "optB88-vdW": 1.3, "RPBE": 1.39}, {"member": "HfSi(210)", "rev-vdW-DF2": 1.18, "r²SCAN+rVV10": 1.4, "optB88-vdW": 1.33, "RPBE": 1.46}], "agreement": {"margin": 0.05, "all methods but RPBE": {"on_each_member's_sign": {"agree": 2, "disagree": 0}, "on_each_pair's_order": {"agree": 0, "disagree": 1}}, "all methods": {"on_each_member's_sign": {"agree": 2, "disagree": 0}, "on_each_pair's_order": {"agree": 0, "disagree": 1}}, "r²SCAN+rVV10 against rev-vdW-DF2": {"on_each_member's_sign": {"agree": 2, "disagree": 0}, "on_each_pair's_order": {"agree": 0, "disagree": 1}, "mean_difference": 0.055, "mean_absolute_difference_as_percent_of_the_mean_size": 12.8, "mean_absolute_difference_in_changes_between_members_as_percent_of_their_mean_size": 157.1}, "optB88-vdW against rev-vdW-DF2": {"on_each_member's_sign": {"agree": 2, "disagree": 0}, "on_each_pair's_order": {"agree": 0, "disagree": 0, "too_close_to_tell": 1}, "mean_difference": 0.03, "mean_absolute_difference_as_percent_of_the_mean_size": 9.3, "mean_absolute_difference_in_changes_between_members_as_percent_of_their_mean_size": 114.3}, "RPBE against rev-vdW-DF2": {"on_each_member's_sign": {"agree": 2, "disagree": 0}, "on_each_pair's_order": {"agree": 0, "disagree": 1}, "mean_difference": 0.14, "mean_absolute_difference_as_percent_of_the_mean_size": 10.9, "mean_absolute_difference_in_changes_between_members_as_percent_of_their_mean_size": 133.3}}}, {"quantity": "the barrier, as the rise from the reactants to the highest of them, the top and the products, in eV", "methods_and_checks": ["Plane-wave PAW DFT. rev-vdW-DF2 made the structures and vibrations, from starts that learned potentials proposed, and r²SCAN+rVV10, optB88-vdW and RPBE are single points on those structures. optB88-vdW is close kin to rev-vdW-DF2, so their agreement shows little, and RPBE has no dispersion, so it binds large fragments too weakly. A star marks what is adsorbed. Each fragment is alone in its cell on a clean face, where a film that grows is crowded and rough. Energies are electronic, with no zero-point energy unless they say so. Against 15 barriers of small molecules on Ru, Rh, Ir and NiAl, derived from measurements (three are those of functionals that match molecular beams, one of them RPBE), the mean absolute error was 0.41 eV (46% of the mean size) in rev-vdW-DF2, 0.50 (55%) in r²SCAN+rVV10, 0.35 (39%) in optB88-vdW and 0.16 (18%) in RPBE. On average rev-vdW-DF2 put the 7 from the gas 0.56 eV (77%) too low, the 5 splittings on the surface 0.29 eV (31%) too low and the 3 recombinations 0.28 eV (22%) too high. In rev-vdW-DF2, 29 differences between them of over 0.2 eV (0.87 on average) were 58% off, and 86% had the right sign. So rev-vdW-DF2 missed our pass mark (0.2 eV and 25%, with differences under 50% off and 85% right in sign). RPBE met it. Trends between faces are barely tested. No measured case had a halogen, a precursor or a large ligand, or was on Mo or a silicide. In all 26 whole reactions that were checked against tabulated enthalpies (of metal halides, carbonyls and RuO₄), all four methods put the way from the gaseous precursor to the film too far uphill, by a mean 1.6 to 1.9 eV a molecule (47% to 57% of the mean size). Their spread doesn't show this error, and how it's shared among the steps is unknown."], "members": [{"member": "HfN(100)", "note": "On a rigid slab the saddle has no imaginary mode, so its lowest one is left out of the rates.", "rev-vdW-DF2": 1.74, "r²SCAN+rVV10": 1.81, "optB88-vdW": 1.66, "RPBE": 2.12}, {"member": "HfSi(210)", "rev-vdW-DF2": 1.65, "r²SCAN+rVV10": 1.91, "optB88-vdW": 1.68, "RPBE": 1.46}], "agreement": {"margin": 0.05, "all methods but RPBE": {"on_each_member's_sign": {"agree": 2, "disagree": 0}, "on_each_pair's_order": {"agree": 0, "disagree": 1}}, "all methods": {"on_each_member's_sign": {"agree": 2, "disagree": 0}, "on_each_pair's_order": {"agree": 0, "disagree": 1}}, "r²SCAN+rVV10 against rev-vdW-DF2": {"on_each_member's_sign": {"agree": 2, "disagree": 0}, "on_each_pair's_order": {"agree": 0, "disagree": 1}, "mean_difference": 0.165, "mean_absolute_difference_as_percent_of_the_mean_size": 9.7, "mean_absolute_difference_in_changes_between_members_as_percent_of_their_mean_size": 211.1}, "optB88-vdW against rev-vdW-DF2": {"on_each_member's_sign": {"agree": 2, "disagree": 0}, "on_each_pair's_order": {"agree": 0, "disagree": 0, "too_close_to_tell": 1}, "mean_difference": -0.025, "mean_absolute_difference_as_percent_of_the_mean_size": 3.2, "mean_absolute_difference_in_changes_between_members_as_percent_of_their_mean_size": 122.2}, "RPBE against rev-vdW-DF2": {"on_each_member's_sign": {"agree": 2, "disagree": 0}, "on_each_pair's_order": {"agree": 1, "disagree": 0}, "mean_difference": 0.095, "mean_absolute_difference_as_percent_of_the_mean_size": 16.8, "mean_absolute_difference_in_changes_between_members_as_percent_of_their_mean_size": 633.3}}}]}